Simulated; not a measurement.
{"formula": "Hf3Pd2Cu2As4", "space_group": "Pm", "property": "electric field gradients and quadrupole couplings", "method": {"name": "r²SCAN", "program": "dft", "known_error": "In our tests on 74 crystals, 83 quadrupole couplings of various elements lay typically 10% from the measured ones, and within 25% four times in five, though small ones can be far off."}, "notes": ["The gradients are for atoms at rest. Vzz is the tensor's principal value of largest size. A coupling is the size of eQVzz/h, for the isotope's tabulated quadrupole moment Q (Stone, IAEA, INDC(NDS)-0833, 2021). A site's number counts its element's sites in the structure's order.", "Spin–orbit coupling is left out, which can move the gradients at and beside Hf. In our tests it moved some heavy elements' by next to nothing, and Bi's in Bi₂Se₃ by over half."], "caution": "Some of these results are doubtful; see the notes after them.", "structure": {"cell": {"a": 6.502, "b": 3.859, "c": 7.641, "beta": 91.14}, "sites": [["Hf", "1a", 0, 0, 0], ["Hf", "1a", 0.4988, 0, 0.1363], ["Hf", "1b", 0.5813, 0.5, 0.4879], ["Pd", "1a", 0.8912, 0, 0.3858], ["Pd", "1b", 0.1945, 0.5, 0.2542], ["Cu", "1a", 0.4112, 0, 0.7507], ["Cu", "1b", 0.6557, 0.5, 0.8613], ["As", "1a", 0.287, 0, 0.4542], ["As", "1a", 0.7955, 0, 0.6997], ["As", "1b", 0.2841, 0.5, 0.9219], ["As", "1b", 0.7908, 0.5, 0.17]], "relaxed_in": "r²SCAN", "starting_structure": "a calculated one from the Open Quantum Materials Database"}, "values": {"sites": {"Hf1": {"Vzz_1e21_V_per_m2": -7.28, "asymmetry": 0.79, "isotope": "177Hf", "quadrupole_coupling_size_MHz": 593, "highest_NQR_line_MHz": 119}, "Hf2": {"Vzz_1e21_V_per_m2": -4.9, "asymmetry": 0.35, "isotope": "177Hf", "quadrupole_coupling_size_MHz": 399, "highest_NQR_line_MHz": 84.5}, "Hf3": {"Vzz_1e21_V_per_m2": 10.9, "asymmetry": 0.03, "isotope": "177Hf", "quadrupole_coupling_size_MHz": 886, "highest_NQR_line_MHz": 190}, "Pd1": {"Vzz_1e21_V_per_m2": null}, "Pd2": {"Vzz_1e21_V_per_m2": null}, "Cu1": {"Vzz_1e21_V_per_m2": -1.38, "asymmetry": 0.53, "Vzz_axis": "at 14° to its shortest bond (to As)", "isotope": "63Cu", "quadrupole_coupling_size_MHz": 7.32, "highest_NQR_line_MHz": 3.83}, "Cu2": {"Vzz_1e21_V_per_m2": 2.22, "asymmetry": 0.73, "Vzz_axis": "at 52° to its shortest bond (to As)", "isotope": "63Cu", "quadrupole_coupling_size_MHz": 11.8, "highest_NQR_line_MHz": 6.42}, "As1": {"Vzz_1e21_V_per_m2": -3.84, "asymmetry": 0.97, "isotope": "75As", "quadrupole_coupling_size_MHz": 28.8, "highest_NQR_line_MHz": 16.5}, "As2": {"Vzz_1e21_V_per_m2": 13.9, "asymmetry": 0.9, "isotope": "75As", "quadrupole_coupling_size_MHz": 105, "highest_NQR_line_MHz": 59.0}, "As3": {"Vzz_1e21_V_per_m2": 11.7, "asymmetry": 0.24, "isotope": "75As", "quadrupole_coupling_size_MHz": 88.2, "highest_NQR_line_MHz": 44.5}, "As4": {"Vzz_1e21_V_per_m2": 11.3, "asymmetry": 0.0, "isotope": "75As", "quadrupole_coupling_size_MHz": 85.0, "highest_NQR_line_MHz": 42.5}}}, "ground_state": {"method": "r²SCAN", "program": "dft", "energy_above_hull_meV_per_atom": 73, "magnetic_order": "none"}, "notes_on_the_results": {"notes": ["In 10²¹ V/m², Vzz comes out as +3.39 (asymmetry 0.18) at Pd1 and +2.87 (asymmetry 0.18) at Pd2. That isn't given as a value, since it's what is left of large parts that cancel, on which our codes have disagreed.", "By Löwdin's projections, Cu1's d orbitals hold 9.72 electrons, and dxy + dx²−y² − (dxz + dyz)/2 − dz² is −0.01, with z along the axis of Vzz; Cu2's d orbitals hold 9.71 electrons, and dxy + dx²−y² − (dxz + dyz)/2 − dz² is +0.01, with z along the axis of Vzz. These counts move charge from anions to cations, so they compare only between sites with like neighbours, and to about 0.03 electron. A positive imbalance makes Vzz more positive, but uneven p orbitals, which aren't counted, often outweigh it.", "At Hf1, Hf2, Hf3, As1, As2, As3 and As4, a coarser mesh of k-points may change the gradient by up to a quarter, or by 0.04 × 10²¹ V/m² where it is small.", "Where the asymmetry is near 1, Vzz's sign and axis say little."]}, "run_times": {"this_property": ["r²SCAN single point with electric field gradients, 2 runs (11 atoms): 46 s (448 k-points) and 96 s (924 k-points) on 16 vCPUs (Intel Xeon).", "r²SCAN single point (11 atoms, 448 k-points): 69 s on 16 vCPUs (Intel Xeon).", "Together these used 56 vCPU-minutes."]}}